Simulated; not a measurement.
{"formula": "MgGa2TeSe3", "space_group": "P1", "property": "surface energy and band edges", "of": {"face": "(0 1 0)", "terminations": ["Se, with Ga at 0.58 Å beneath it as cut", "Te, with Mg at 0.74 Å beneath it as cut"]}, "method": {"name": "r²SCAN+rVV10 on a slab", "program": "dft"}, "notes": ["The cut breaks 2.8 Ga–Te (2.60 Å) and 2.8 Mg–Se (2.59 Å) bonds per nm², for the two new faces together.", "The slab's two sides differ, so its energy and stress are their means, and any pair of numbers is in the order of the terminations.", "The slab is bare and stoichiometric. A learned potential (PET-OMat) chose its cut.", "The values leave out spin–orbit coupling.", "The remaining notes are on the crystal's structure and ground state.", "The gap in r²SCAN+rVV10 is typically 20 to 30% too narrow, by our tests.", "With spin–orbit coupling a gap in r²SCAN+rVV10 is usually too narrow, so it needn't be nearer the real one than the gap without."], "caution": "Some of these results are doubtful; see the notes after them.", "structure": {"cell": {"a": 5.793, "b": 5.902, "c": 6.788, "alpha": 114.2, "beta": 114.46, "gamma": 91.08}, "sites": [["Mg", "1a", 0, 0, 0], ["Ga", "1a", 0.2162, 0.741, 0.4792], ["Ga", "1a", 0.4719, 0.5121, 0.9875], ["Te", "1a", 0.5948, 0.1405, 0.7038], ["Se", "1a", 0.0963, 0.6036, 0.7213], ["Se", "1a", 0.3761, 0.402, 0.2564], ["Se", "1a", 0.8447, 0.8723, 0.2533]], "relaxed_in": "r²SCAN+rVV10", "starting_structure": "a calculated one from the Open Quantum Materials Database", "slab": {"atoms": 28, "thickness_A": 21.0, "surface_cell": {"a": 5.79, "b": 6.79, "gamma": 65.5}}}, "values": {"mean_surface_energy_J_per_m2": null, "ionisation_energy_eV": null, "electron_affinity_eV": null}, "ground_state": {"method": "r²SCAN+rVV10", "program": "dft", "energy_above_hull_meV_per_atom": 23, "magnetic_order": "none"}, "notes_on_the_results": {"notes": ["As cut, the slab has an electric field inside, from a polar cut or from charge that passes between its sides, and it wasn't relaxed. Another termination of this face needn't have one. Such a field tilts a slab's levels, and makes its energy depend on its thickness. So its figures are unreliable, and none is given as a value."], "on_the_method": {"known_error": "None applies, since it gives no value."}}, "run_times": {"this_property": ["The learned potential PET-OMat, first guess at the structure, which DFT may not use (7 atoms): 9 s on 4 vCPUs (AMD EPYC).", "The learned potential PET-OMat, screening and relaxations of candidate slabs, 6 runs (at most 128 atoms): from 42 s (1 face) to 2.6 min (12 faces) on 16 vCPUs, summing to 8.6 min.", "r²SCAN+rVV10 single point, 40 runs: from 8 s (14 atoms, 40 k-points) to 6.3 min (56 atoms, 50 k-points, cell with vacuum) on 16 vCPUs, summing to 63 min.", "r²SCAN+rVV10 single point, 5 runs (7 atoms): from 15 s to 16 s (both of those: 60 k-points) on 4 vCPUs (Intel Xeon), summing to 76 s.", "r²SCAN+rVV10 relaxation in a fixed cell, 5 runs (cell with vacuum): from 37 s (42 atoms, 6 k-points, 8 steps) to 17 min (56 atoms, 28 k-points, 20 steps) on 16 vCPUs, summing to 28 min.", "r²SCAN+rVV10 single point with band energies (56 atoms, 15 k-points, bands at 22 k-points, cell with vacuum): 3.1 min on 16 vCPUs (Intel Xeon).", "r²SCAN+rVV10 single point with band energies, 2 runs (7 atoms, bands at 1 k-point): 11 s (45 k-points) and 18 s (4×4×4 k-mesh) on 4 vCPUs (Intel Xeon).", "HSE06 single point with band energies (7 atoms, 4×4×4 k-mesh, bands at 1 k-point): 34 s on 16 vCPUs (AMD EPYC).", "HSE06 single point, 2 runs (42 atoms, cell with vacuum): 93 s (6 k-points) and 12 min (8 k-points) on 16 vCPUs.", "Together these used 31 vCPU-hours.", "These runs were for 12 cuts of its faces together."]}}